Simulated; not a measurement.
{"formula": "LaY3Rh4", "space_group": "R-3m", "property": "orbital make-up of the electronic states", "method": {"name": "r²SCAN, with Löwdin's projections of the states", "program": "our DFT code", "known_error": "In our tests on 61 crystals, our DFT code and VASP agreed within 0.05 eV on a centre and 1 point on a share nine times in ten, but another choice of orbitals often changes a share by 10 to 60% of itself, and typically moves a centre by 0.1 eV, or by 0.3 for an early metal's d and 0.7 for a metal's p."}, "notes": ["Our DFT code projects the states on free atoms' orbitals, made orthogonal by Löwdin's method, and our own script averages over energy, so counts and shares are approximate.", "A shell's centre is the mean energy of the middle 80% of its filled states, over all its element's atoms, and its marks are the means around their 10% and 90% points. Its count includes its share of the bonds, so a formally empty shell has one too.", "Energies are from the Fermi level, and states are counted down to −12 eV, or −17 for La 5d and Y 4d. A shell may have gaps between its marks, so its centre is a mean and needn't be a level. Weight in a distant band can pull a mark far out, and the centre too.", "Densities of states are of both spins, and are converged to about 5%, except beside narrow peaks and in dips. Those at the Fermi level are averaged over about 0.1 eV, so beside a steep edge they take in its tail.", "The rest of the states lies in shells that aren't named, such as most elements' outer s, or in no orbital, as between the atoms. Most metals' empty p shells aren't projected on, so their neighbours' counts and shares take in part of that weight.", "The d shells of La and Y are wide enough to take in part of the neighbours' states, so their weight in the filled states and at the Fermi level can be too high.", "The f shell of La is empty in the free atom, so its count is mixed in from other states, and its weight in the filled states and at the Fermi level depends much on the projection."], "structure": {"cell": {"a": 4.886, "c": 24.044}, "sites": [["La", "3a", 0, 0, 0], ["Y", "3b", 0, 0, 0.5], ["Y", "6c", 0, 0, 0.2473], ["Rh", "6c", 0, 0, 0.1267], ["Rh", "6c", 0, 0, 0.377]], "relaxed_in": "r²SCAN", "starting_structure": "a calculated one from the Alexandria database"}, "values": {"filled_shells": {"La 5d": {"electrons_per_atom": 2.2, "centre_eV": -2.63, "lower_mark_eV": -3.7, "upper_mark_eV": -0.8}, "La 4f": {"electrons_per_atom": 0.2, "centre_eV": -2.04, "lower_mark_eV": -3.2, "upper_mark_eV": -0.7}, "Y 4d": {"electrons_per_atom": 1.9, "centre_eV": -2.46, "lower_mark_eV": -3.7, "upper_mark_eV": -0.7}, "Rh 4d": {"electrons_per_atom": 8.4, "centre_eV": -2.36, "lower_mark_eV": -3.4, "upper_mark_eV": -1.3}}, "states_at_the_fermi_level_per_eV_per_atom": 0.62, "mean_states_per_eV_per_atom_in_ranges_from_the_fermi_level": {"−1.5 to 0 eV": 0.56, "−0.3 to 0 eV": 0.5, "0 to 0.3 eV": 0.47, "0 to 1.5 eV": 0.64}, "shares_at_the_fermi_level_percent": {"Rh 4d": 51, "Y 4d": 24, "La 5d": 8, "La 4f": 1, "the rest": 16}, "states_at_the_fermi_level_per_eV_per_atom_of_its_element": {"La 5d": 0.4, "La 4f": 0.042, "Y 4d": 0.39, "Rh 4d": 0.63}}, "ground_state": {"method": "r²SCAN", "program": "our DFT code", "energy_above_hull_meV_per_atom": 60, "magnetic_order": "none"}, "notes_on_the_results": {"notes": ["Within 1.5 eV of the Fermi level the density of states, per eV and atom and averaged over about 0.1 eV, is highest (1.19) at the lower end of that range. Within 1.5 eV of the Fermi level it is lowest (0.38) at −0.55 eV."]}, "run_times": {"this_property": ["Our DFT code, r²SCAN single point with density of states (8 atoms, 9×9×9 k-mesh, 16×16×16 k-mesh for the density of states): 29 s on 16 vCPUs (AMD EPYC)."]}}